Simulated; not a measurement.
{"film": "amorphous In–Zn oxide (In:Zn = 5:1)", "defect": "an oxygen vacancy", "method": "Plane-wave PAW DFT in VASP 6.6.1, with the potentials In_d, Ga_d_GW, Zn, O and H, at 450 eV, in a periodic amorphous cell of about 72 metal atoms, made self-consistent at the one k-point (¼, ¼, ¼). Each run begins with a rough one in PBEsol, which in a charged cell gives a BRMIX warning, as it starts from neutral atoms. Every run is a single point at a structure that r²SCAN relaxed in our DFT code, in a cell that a learned potential had quenched. A defect's structure is a minimum from a search about one site. It needn't be the lowest there, nor its charge the stable one. The cell has one defect for about 100 O, and a uniform background cancels any charge. Its O are matched to the perfect film's by the least movement, which also names any vacant site, and a distance from the defect is from the nearest of that site and its H. r²SCAN and LAK are meta-GGAs, and HSE06 is a screened hybrid. A shift is a core electron's binding energy, as XPS sees it, less its element's mean in the perfect cell. An initial-state shift has no hole, and is that of the depth of r²SCAN's 1s level, for the metals too. A shift with the hole comes from the cost in total energy of taking an electron from one atom's O 1s, In 3d, Ga 2p or Zn 2p shell and out of the cell, while the valence electrons relax, without spin, and the atoms and the other core electrons are held. That cost less the 1s level's depth is set against its mean over eight O, or two atoms of that metal, drawn at random from the perfect cell, and the difference is added to the initial-state shift. A defect's cell is aligned with the perfect one on the levels of the half of the atoms that lie furthest from the defect. The atoms described are any hydroxyl's O, the nearest metal to any H on metal and, where electrons are trapped, the nearby metal or pair of metals whose spheres gain most s electrons in r²SCAN. Beside an H, those must also match the metals that hold the electrons in our DFT code. If that leaves no O or no metal, the most changed one is added, which is that within 4 Å whose 1s level the defect moves most, up or down. In, Ga and Zn count as bonded to O within 2.65, 2.35 and 2.5 Å, and to H within 2.45, 2.2 and 2.25, and H to O within 1.3.", "film's_making": "The film is modelled by 7 cubic, periodic and stoichiometric cells of 174 atoms, with no surface and no hydrogen of their own. A learned potential cooled each from a melt, at 30 K/ps from 1,900 to 700 K, at no pressure. Most compositions were cooled more slowly, but those like this one then tend to crystallise. 1 more of this film's cells was dropped for beginning to crystallise. r²SCAN relaxed the cells to zero pressure, though a cube keeps a shear stress of about 1 GPa, and aged them: it put a vacancy (neutral, and +2) or a proton at each O, or a hydride beside each metal atom, relaxed, undid that and relaxed again, and kept any form that was over 0.04 eV lower with no O–O or metal–metal bond. A wider search can still find lower ones. A sputtered or ALD film isn't made so, and its structure may differ.", "known_errors": "An initial-state shift can have the wrong sign beside a defect: in our first 450 or so defects, r²SCAN's hole added 0.4 to 1.0 eV at a hydroxyl, and took 0.3 to 1.0 eV from a metal with trapped electrons, 0.2 ± 0.1 from a hydride's metal and 0.1 ± 0.2 from an O beside a vacancy. Beside a charged defect that was alone, with no free carriers, the shifts would be roughly 0.2 eV higher for each positive charge and lower for each negative one, which can be 100% of them, and that isn't added. The few drawn atoms leave the zero of the shifts with a hole unsure by about 0.04 eV, or 8% of a shift of 0.5 eV. In five defects' cells, a cutoff of 600 eV or four k-points moved r²SCAN's shifts by at most 0.01 eV, or 2% of their mean size. Between gases, such shifts were within about 5% of those of PySCF with all electrons, though each metal had only two or three gases. No larger cell was tried, and no second code has repeated a film.", "lab_check": "Against hydroxyls' measured O 1s shifts in eight crystalline hydroxides and oxyhydroxides, r²SCAN's were 14% (0.16 eV) off on average, mostly too small, which passes our bar of 25%. LAK's and HSE06's were 12% off. In amorphous InGaZnO₄, ZnGa₂O₄ and ZnAl₂O₄, seven separations of O 1s from a metal's line, less the same in that metal's own oxide, were 92% (0.23 eV) off in r²SCAN, which misses that bar, though the sources themselves scatter by 0.1 to 0.3 eV. The shifts of metal–metal bonds in GaSe and InSe had the right sign and were 33% too small, but are too few for a test. No shift at a vacancy or a hydride was checked.", "series": "XPS shifts: oxygen vacancies in amorphous In–Zn oxide (In:Zn = 5:1)", "cell": {"name": "cell 6, site 158", "atoms_with_no_defect": "In60 Zn12 O102", "side_Å": 13.24, "film's_density_g/cm³": 6.63}, "charge": "0", "metals_about_the_vacant_site_in_the_perfect_film": "InZn2", "atoms_within_4_Å_of_the_defect_or_described_below,_by_their_numbers_in_this_cell,_xyz_in_Å": "the vacant site: 0.00 0.00 0.00; Zn 62: -1.42 0.00 -0.70; Zn 61: 0.66 -1.34 0.54; In 15: -0.25 1.19 1.39; O 130: 1.64 -1.91 -1.13; O 131: 1.22 1.78 -1.90; O 114: -0.64 -2.67 1.05; O 83: -2.05 1.67 -1.47; O 148: -1.91 -1.46 -1.85; O 129: 0.05 3.06 0.40; O 75: 1.93 1.68 1.79; In 54: 2.19 -0.25 -2.21; O 125: -0.61 -0.57 3.03; O 166: 2.39 -1.53 1.53; O 149: 3.26 0.58 -0.49; O 104: -2.45 1.79 1.72; O 139: -3.60 -0.10 -0.09; In 30: 2.50 2.59 -0.23; In 25: -0.50 3.28 -1.59; In 56: -1.91 -3.26 -0.55; In 49: 3.40 0.23 1.74", "about_this_form": ["In r²SCAN this form's highest filled level lies 0.3 to 0.7 eV under the conduction edge. "], "atoms": [{"line": "O 1s of atom 130", "is": "the most changed O within 4 Å", "neighbours_(and_how_many_O_each_metal_has)": "Zn at 2.01 Å (3 O), In at 2.05 Å (6 O), Zn at 2.09 Å (4 O), In at 2.18 Å (6 O)", "from_the_defect_Å": 2.76, "in_the_perfect_film": "Zn at 2.01 Å (4 O), In at 2.04 Å (6 O), Zn at 2.07 Å (4 O), In at 2.11 Å (6 O)", "moved_from_there_Å": 0.19, "initial-state_shift_in_r²SCAN_eV": -0.06, "of_which_the_change_from_the_perfect_film_eV": 0.21, "shift_with_the_hole_eV": {"r²SCAN": -0.08, "LAK": -0.13, "HSE06": -0.1}}, {"line": "In 3d of atom 15", "is": "a metal with a share of the trapped electrons", "neighbours": "O at 2.14, 2.22, 2.27, 2.30 and 2.43 Å; nearest metal Zn at 2.68 Å", "from_the_defect_Å": 1.85, "in_the_perfect_film": "O at 2.03, 2.12, 2.16, 2.23, 2.24 and 2.35 Å; nearest metal In at 3.07 Å", "moved_from_there_Å": 0.19, "s_electrons_gained_in_r²SCAN": 0.09, "initial-state_shift_in_r²SCAN_eV": 0.35, "of_which_the_change_from_the_perfect_film_eV": 0.61, "shift_with_the_hole_eV": {"r²SCAN": -0.21, "LAK": -0.22, "HSE06": -0.25}}], "other_atoms_within_4_Å": {"columns": "the atom (and its neighbours), its distance from the defect in Å, its initial-state shift in r²SCAN, and the change in that from the perfect film, in eV", "rows": ["Zn 62 (3 O, was 4 O) 1.59 1.15 1.11", "Zn 61 (3 O, was 4 O) 1.59 0.73 1.17", "O 131 (In4) 2.87 -0.11 0.07", "O 114 (In3Zn) 2.94 0.15 -0.01", "O 83 (In3Zn) 3.03 0.12 0.00", "O 148 (In3Zn) 3.04 0.29 0.00", "O 129 (In4) 3.09 -0.13 0.01", "O 75 (In4) 3.12 0.32 0.00", "In 54 (6 O) 3.12 0.12 -0.06", "O 125 (In4) 3.14 0.18 -0.11", "O 166 (InZn3) 3.23 0.09 0.07", "O 149 (In4) 3.35 -0.05 -0.02", "O 104 (In4) 3.49 -0.02 -0.13", "O 139 (In3Zn) 3.60 0.37 0.01", "In 30 (7 O) 3.60 0.23 -0.02", "In 25 (6 O) 3.67 -0.21 -0.01", "In 56 (6 O) 3.82 0.02 -0.07", "In 49 (5 O) 3.83 0.06 0.04"]}, "initial-state_shifts_in_r²SCAN_of_the_cell's_101_O": {"mean_change_from_the_perfect_film_of_the_12_within_4_Å_eV": 0.01, "greatest_eV": {"here": 0.64, "at_the_same_sites_in_the_perfect_film": 0.65}, "number_over_+0.8_eV": {"here": 0, "at_the_same_sites_in_the_perfect_film": 0}}, "mean_seconds_for_one_hole_on_16_vCPUs,_with_the_last_two_starting_from_r²SCAN's_orbitals": {"the start in PBEsol": 208, "r²SCAN": 344, "LAK": 496, "HSE06": 2152}, "run_times": ["r²SCAN ground state, with core levels and field gradients, in VASP, 2 runs (173 to 174 atoms): 526 to 717 s each on 16 vCPUs (AMD EPYC).", "single points with a core hole in r²SCAN, then LAK, then HSE06, in VASP, 2 runs (173 atoms): 3,024 to 3,377 s each on 16 vCPUs (AMD EPYC, Intel Xeon).", "LAK ground state, with core levels and field gradients, in VASP (173 atoms): 566 s on 16 vCPUs (AMD EPYC).", "HSE06 ground state, with core levels and field gradients, in VASP (173 atoms): 2,674 s on 16 vCPUs (AMD EPYC)."]}